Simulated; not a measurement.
{"formula": "LiTaSe3", "space_group": "C2", "property": "spin–orbit splittings at the band edges", "method": {"name": "r²SCAN with spin–orbit coupling", "program": "dft", "known_error": "In our tests on 11 semiconductors with no atom heavier than tellurium, r²SCAN's split-off energies were typically 5% under the measured ones (in Carrier and Wei, arXiv:cond-mat/0403409), while its gaps are usually too narrow, and its spin splittings have had only one test against measurement (Sakano et al., arXiv:1205.3005)."}, "notes": ["The bands, and so the gap, were made self-consistent with spin–orbit coupling, with no atom moved.", "Coordinates of k are in the reciprocal axes of the conventional cell."], "values": {"r²SCAN_gap_without_the_coupling_eV": 0.73, "r²SCAN_gap_with_the_coupling_eV": 0.66, "valence_top_at": "near k = (0.44, 0, −0.06)", "conduction_bottom_at": "near k = (0.89, 0, 0.06)", "valence_spin_splitting_meV": 84, "valence_spin_splitting_coefficient_α_eV_Å": 0.63, "conduction_spin_splitting_meV": 5, "conduction_spin_splitting_coefficient_α_eV_Å": 0.06}, "structure": {"cell": {"a": 16.657, "b": 3.599, "c": 8.131, "beta": 105.45}, "sites": [["Li", "2a", 0, 0, 0], ["Li", "2b", 0, 0.0035, 0.5], ["Ta", "4c", 0.1495, 0.4739, 0.819], ["Se", "4c", -0.0001, 0.4974, 0.2486], ["Se", "4c", 0.1741, 0.9999, 0.6165], ["Se", "4c", 0.1719, 0.007, 0.0627]], "relaxed_in": "r²SCAN", "starting_structure": "a calculated one from the Alexandria database"}, "ground_state": {"method": "r²SCAN", "program": "dft", "energy_above_hull_meV_per_atom": 0, "magnetic_order": "none"}, "notes_on_the_results": {"notes": ["Without the coupling, neither edge is a threefold level that lies clear of the other bands, so no split-off energy is given.", "Spins at the valence edge: the band's two branches lie 84 meV apart. The edge lies 0.168 Å⁻¹ from Γ, where time reversal makes them meet, and 64 meV higher than the band there. Near Γ they part by 2αk, with a linear coefficient α of 0.63 eV Å roughly along [1 0 1], 0.21 roughly along [0 0 1], and 0.09 at right angles to both. The spins keep mostly to one axis, roughly along [1 0 −3]. Their component along it makes up 97% of their squared length, with each direction of k weighted by its splitting squared. But the spin–orbit field that splits the branches keeps less to one axis than the spins do, since they follow it more fully along some axes than along others. The field's share, which is the largest α² over the sum of α² along α's three principal axes, is 88%, and counts as the overall share. Rashba's pattern makes up 65% of the spins' squared length, with the same weights.", "Spins at the conduction edge: the band's two branches lie 5.2 meV apart. The edge lies 0.053 Å⁻¹ from the zone-boundary point k = (1, 0, 0), where time reversal makes them meet, and 1.1 meV lower than the band there. Near that point they part by 2αk, with a linear coefficient α of 0.06 eV Å roughly along [0 0 1] and next to nothing across it. The spins keep mostly to one axis, roughly along [1 0 0]. Their component along it makes up 99% of their squared length, with each direction of k weighted by its splitting squared. Rashba's pattern makes up 36% of the spins' squared length, with the same weights.", "The remaining notes are on the crystal's structure and ground state.", "At its size, the gap in r²SCAN is typically 20 to 40% too narrow, by our tests, and can be under half the real one."]}, "run_times": {"this_property": ["r²SCAN+SOC single point with band energies (10 atoms, 80 k-points, with a search for the band edges over many further k-points): 48 s on 16 vCPUs (Intel Xeon)."]}}